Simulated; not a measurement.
{"formula": "ScHf2Zr4", "space_group": "R-3m", "property": "plasma frequency and Fermi velocity", "method": {"name": "r²SCAN", "program": "The DFT code and BoltzTraP2 26.3.1", "known_error": "In our tests on 28 metals, its plasma frequencies missed the measured ones by 13% in the median and were mostly too high, most of all in the magnets Fe and FeSn, at 1.7 and 2.6 times the measured."}, "notes": ["BoltzTraP2 interpolated the bands from 968 irreducible k-points. The sums over the Fermi surface are at 300 K, without spin–orbit coupling. The plasma frequency is Drude's, unscreened. All electrons are taken to have one mean free path λ, which isn't calculated. Correlations that make electrons heavier are left out."], "structure": {"cell": {"a": 3.232, "c": 54.198}, "sites": [["Sc", "3a", 0, 0, 0], ["Hf", "6c", 0, 0, 0.0958], ["Zr", "6c", 0, 0, 0.1911], ["Zr", "6c", 0, 0, 0.2841]], "relaxed_in": "r²SCAN", "starting_structure": "a calculated one from the Alexandria database"}, "values": {"plasma_frequency_eV": 3.1, "rms_fermi_velocity_1e5_m_per_s": 3.11, "resistivity_times_mean_free_path_1e-16_ohm_m2": 17.9, "lowest_plasma_frequency_eV": 2.26, "highest_plasma_frequency_eV": 3.44, "resistivity_times_mean_free_path_along_best_axis_1e-16_ohm_m2": 15.2, "resistivity_times_mean_free_path_along_worst_axis_1e-16_ohm_m2": 28.0}, "ground_state": {"method": "r²SCAN", "program": "dft", "energy_above_hull_meV_per_atom": 49, "magnetic_order": "none"}, "notes_on_the_results": {"notes": ["The plasma frequency is 3.44 eV in the ab plane and 2.26 along c, with a root mean square of 3.10. On their own k-mesh, these sums have 0.89 states per eV and atom at the Fermi level.", "The resistivity times λ is 15.2 × 10⁻¹⁶ Ω m² in the ab plane and 28.0 along c, with a harmonic mean of 17.9."]}, "run_times": {"this_property": ["r²SCAN single point with band energies, 2 runs (7 atoms, 361 k-points): 16 s (bands at 56 k-points) and 20 s (bands at 132 k-points) on 4 vCPUs (AMD EPYC).", "r²SCAN single point with band energies, 5 runs (7 atoms, 361 k-points): from 14 s (bands at 320 k-points) to 25 s (bands at 968 k-points) on 16 vCPUs (AMD EPYC), summing to 84 s.", "BoltzTraP2, band interpolation and Boltzmann transport, 4 runs (7 atoms, 13 bands): from 3 s (132 irreducible k-points) to 8 s (968 irreducible k-points) on 4 vCPUs (Intel Xeon), summing to 19 s.", "Together these used 26 vCPU-minutes."]}}